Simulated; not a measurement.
{"step": "TiF2* → TiF* + F*", "face": "C49-TiSi₂(021)", "about": "Part of a network of reactions for the thermal atomic layer deposition of TiSi2 on itself. The slab was cut from the crystal at rev-vdW-DF2's lattice (a = 3.537, b = 13.585, c = 3.572 Å), and is 8.6 Å thick, with its lowest 56% of atoms held and Si outermost. In rev-vdW-DF2 it had the lowest surface energy, by only 0.1%, of 34 endings of 9 low-index faces that aren't polar, each in its smallest cell, at chemical potentials midway between those of the film's equilibria with its two neighbouring solids. In rev-vdW-DF2's tests of this slab with Cl, CO and an adatom, a finer k-mesh than the energies' moved an energy of adsorption by up to 0.010 eV (0.7%), a wider cell (where the site was the same) by 0.01 eV (0.8%), and more held layers by 0.04 eV (3.3%), where the percentages are of those energies' mean size. By rev-vdW-DF2's static energies this ending would take up more Si even at the film's Si-poor limit, so a lone fragment here binds to a face that would probably be partly covered. The solid TiSi2 of a cycle's reactions is the usual form, against which this one's static energy is -0.015 eV an atom in rev-vdW-DF2. The film is taken to be this form of the crystal, though it may grow in another, or be amorphous.", "method": "Plane-wave PAW DFT in our DFT code. rev-vdW-DF2 made the structures and vibrations, from starts that learned potentials proposed, and r²SCAN+rVV10, optB88-vdW and RPBE are single points on those structures. optB88-vdW is close kin to rev-vdW-DF2, so their agreement shows little, and RPBE has no dispersion, so it binds large fragments too weakly. A star marks what is adsorbed. Each fragment is alone in its cell on a clean face, where a film that grows is crowded and rough. Energies are electronic, with no zero-point energy unless they say so. The slab is Ti30Si60, with its lowest 50 atoms held, in a cell of 1.36 nm² by 25 Å, with a dipole correction. Its k-mesh is 2×2 shifted for structures and 3×3 for energies, which are extrapolated from a Gaussian smearing of 0.2 eV. Each energy had a search for lower electronic states. rev-vdW-DF2's also tested for a magnet, and the other methods have spin only where it found one. Wavenumbers are with the slab held still, so by the reduced mass the stretch of a bond to one of its atoms is too low, by up to about half where that atom is much the lighter. Reactants and products are each at their lowest found, and apart, from runs that aren't among those timed here. Atoms count as bonded within 1.22 times the sum of their covalent radii plus 0.1 Å, and hollows of different stacking aren't told apart.", "search": "The learned potential PET-MAD began 18 scans and 40 guesses with the bonds half made, and refined the lowest, which it also tried at 24 other places. Another learned potential climbed from 32 copies of the lowest tops. DFT tried 3 of the lowest paths, and a lower one may exist. Moves between sites and conformers are taken to be faster than the step. One calculator jumped between all these structures, which is the likely cause of any warning on its trajectory's energy.", "known_errors": ["Against 15 barriers of small molecules on Ru, Rh, Ir and NiAl, derived from measurements (three are those of functionals that match molecular beams, one of them RPBE), the mean absolute error was 0.41 eV (46% of the mean size) in rev-vdW-DF2, 0.50 (55%) in r²SCAN+rVV10, 0.35 (39%) in optB88-vdW and 0.16 (18%) in RPBE. On average rev-vdW-DF2 put the 7 from the gas 0.56 eV (77%) too low, the 5 splittings on the surface 0.29 eV (31%) too low and the 3 recombinations 0.28 eV (22%) too high. In rev-vdW-DF2, 29 differences between them of over 0.2 eV (0.87 on average) were 58% off, and 86% had the right sign. So rev-vdW-DF2 missed our pass mark (0.2 eV and 25%, with differences under 50% off and 85% right in sign). RPBE met it. Trends between faces are barely tested. No measured case had a halogen, a precursor or a large ligand, or was on Mo or a silicide.", "In all 26 whole reactions that were checked against tabulated enthalpies (of metal halides, carbonyls and RuO₄), all four methods put the way from the gaseous precursor to the film too far uphill, by a mean 1.6 to 1.9 eV a molecule (47% to 57% of the mean size). Their spread doesn't show this error, and how it's shared among the steps is unknown.", "A random 162 steps were searched again on PET-MAD alone, about three times as hard and from another seed. In rev-vdW-DF2 its top was over 0.1 eV lower (about 14% of a typical barrier) in 24, and that much higher in 11. Only 10 of the lower ones were converged saddles that lead to the products, and those were at most 0.5 eV lower.", "As a test of the program alone, VASP made r²SCAN+rVV10 single points on the same structures for 1099 steps of smaller fragments without spin. Its barriers differed from our DFT code's by a mean 0.004 eV (0.6% of their mean size), and by at most 0.03."], "outcome": "The top is a saddle that was converged on DFT's forces, with a negative curvature along its mode. DFT relaxations from its two sides gave the structures before and after it. Those could stop at 0.05 eV/Å, so either may be a shelf and no true minimum.", "top_above_the_reactants_eV": {"rev-vdW-DF2": 0.59, "r²SCAN+rVV10": 0.6, "optB88-vdW": 0.65, "RPBE": 0.39, "range": "0.26 eV, 47% of their mean size (0.06 eV without RPBE)"}, "reaction_energy_eV": {"rev-vdW-DF2": -0.01, "r²SCAN+rVV10": -0.05, "optB88-vdW": 0.07, "RPBE": -0.1, "range": "0.17 eV, of values near zero (0.12 eV without RPBE)", "signs": "differ"}, "rates": {"about": "By transition-state theory, at kT/h over the highest in free energy of the top and the two sides, with no tunnelling, diffusion or count of equivalent paths. Where two fragments meet, a constant is per site, and is to be multiplied by both coverages. The adsorbate's atoms vibrate harmonically on a rigid slab, with imaginary modes and those under 50 cm⁻¹ raised to that, which understates the entropy of what is loosely bound.", "°C": [200, 300, 400], "forward": {"rev-vdW-DF2_zero_point_change_to_the_top_eV": -0.03, "rev-vdW-DF2_prefactor_over_the_top_at_300_°C_per_s": "1.5e+13", "log10_rate_constant_per_s": {"rev-vdW-DF2": [7.2, 8.3, 9.1], "r²SCAN+rVV10": [7.1, 8.2, 8.9], "optB88-vdW": [6.6, 7.8, 8.6], "RPBE": [9.3, 10.0, 10.5], "range": [2.7, 2.2, 1.9], "range_without_RPBE": [0.6, 0.5, 0.5]}}, "backward": {"rev-vdW-DF2_zero_point_change_to_the_top_eV": -0.02, "rev-vdW-DF2_prefactor_over_the_top_at_300_°C_per_s": "1.1e+13", "log10_rate_constant_per_s": {"rev-vdW-DF2": [6.9, 8.0, 8.8], "r²SCAN+rVV10": [6.3, 7.5, 8.4], "optB88-vdW": [7.1, 8.2, 8.9], "RPBE": [8.1, 9.0, 9.6], "range": [1.8, 1.5, 1.2], "range_without_RPBE": [0.8, 0.7, 0.5]}}}, "in_rev-vdW-DF2": {"apart": {"TiF2*": "Ti to 3 Si and 3 Ti; F to 1 Ti", "TiF*": "Ti to 4 Si and 2 Ti", "F*": "F to 1 Si and 1 Ti"}, "along_the_path": {"before": {"eV_against_the_top_on_the_structures_mesh": -0.36, "parting_Ti1–F3_Å": 1.79, "bonded": "Ti to 3 Si"}, "top": {"eV_against_the_top_on_the_structures_mesh": 0.0, "parting_Ti1–F3_Å": 1.95, "bonded": "Ti to 4 Si and 2 Ti; F to 1 Si"}, "after": {"eV_against_the_top_on_the_structures_mesh": -0.46, "parting_Ti1–F3_Å": 3.58, "bonded": "Ti to 4 Si and 2 Ti; F to 1 Si"}}, "at_the_top": {"bonds_to_the_slab_Å": {"Ti1–Si(s)": [2.6, 2.6, 2.88, 2.9], "Ti1–Ti(s)": [3.03, 3.03], "F3–Si(s)": [2.11]}, "own_bonds_Å": {"Ti1–F2": 1.79, "Ti1–F3": 1.95}, "bader_charge_e": 0.24, "bader_charges_e": {"Ti1": 1.61, "F2": -0.62, "F3": -0.75}, "work_function_eV": {"clean": 4.95, "with_it": 5.32}, "d_band_centre_of_the_bonded_atoms_when_clean_eV": 1.01, "moment_of_the_cell_μB": 0.47, "largest_move_of_a_slab_atom_Å": 0.19, "wavenumbers_cm-1": "115i 59 88 103 126 197 221 448 656", "structure_Å": "Ti1 0.00 0.00 0.97; F2 -0.66 -0.76 2.45; F3 1.12 1.29 1.90; Si(s) -0.35 -0.41 -1.86; Ti(s) -0.52 2.14 -1.11; Ti(s) 2.19 -0.21 -1.11; Si(s) -2.25 0.19 -0.32; Si(s) 0.50 -2.20 -0.32; Si(s) 1.81 2.08 0.06"}}, "doubts": ["Some of these results are doubtful; see the notes after them."], "notes_on_the_results": {"doubts": ["TiF2* moves an atom of the slab by 1.24 Å, so it doesn't simply lie on the face as that was cut."]}, "run_times": ["a search for a fragment's poses with the learned potential PET-MAD (93 atoms): 477 s on 16 vCPUs (AMD EPYC).", "a search for a step's saddles with the learned potential PET-MAD (93 atoms): 1,813 s on 16 vCPUs (Intel Xeon).", "rev-vdW-DF2 search for a saddle and its ends in our DFT code, with the learned potential PET-MAD choosing the steps, 2 runs (93 atoms): 705 to 1,195 s each on 16 vCPUs (AMD EPYC).", "rev-vdW-DF2 relaxation of a slab in our DFT code (90 atoms): 52 s on 16 vCPUs (Intel Xeon).", "rev-vdW-DF2 single point on a slab in our DFT code, with a search for lower electronic states, 3 runs (90 to 93 atoms): 31 to 302 s each on 16 vCPUs (AMD EPYC, Intel Xeon).", "r²SCAN+rVV10 single point on a slab in our DFT code, with a search for lower electronic states, 2 runs (90 to 93 atoms): 119 to 365 s each on 16 vCPUs (AMD EPYC).", "optB88-vdW single point on a slab in our DFT code, with a search for lower electronic states, 2 runs (90 to 93 atoms): 33 to 219 s each on 16 vCPUs (AMD EPYC).", "RPBE single point on a slab in our DFT code, with a search for lower electronic states, 2 runs (90 to 93 atoms): 44 to 398 s each on 16 vCPUs (AMD EPYC, Intel Xeon).", "searches for saddles and their ends with a learned potential, and not DFT (93 atoms): 25 s on one shared H100.", "rev-vdW-DF2 force constants of an adsorbate by finite differences in our DFT code (93 atoms): 1,317 s on 16 vCPUs (Intel Xeon)."]}